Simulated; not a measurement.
{"formula": "Y8CoIr2", "space_group": "C2/m", "property": "Bader charges", "method": {"name": "r²SCAN, with Bader's analysis of the density", "program": "our DFT code", "known_error": "In our tests on over 100 crystals, our DFT code's and VASP's mean charges of an element differed by 0.01 e in the median, and by about 0.3 e at most, in perchlorates, where our DFT code's match a calculation with all the electrons."}, "notes": ["Sites are numbered by element in the order of the structure's list, and are given only where an element's atoms differ by 0.05 e or more.", "A Bader charge is not an oxidation state: in a salt it's usually smaller, and in an alloy it also counts how the atoms share the space.", "Our own script averages the atoms' charges, and gives any maximum of the density on a bond between two like atoms of a non-metal or metalloid to those atoms.", "Electrons between the atoms, as in an electride, count as an atom's unless the density has a maximum there.", "The values leave out spin–orbit coupling.", "The remaining notes are on the crystal's structure and ground state.", "r²SCAN puts the magnetic metals Cr, Fe and Co too low in energy beside many of their compounds, so one that has been made can seem unstable, most of all where that element is among its competing phases."], "structure": {"cell": {"a": 11.94, "b": 8.472, "c": 6.488, "beta": 108.16}, "sites": [["Y", "4i", 0.1352, 0, 0.7474], ["Y", "4i", 0.422, 0, 0.221], ["Y", "8j", 0.151, 0.2028, 0.2497], ["Co", "2a", 0, 0, 0], ["Ir", "4i", 0.3179, 0, 0.5541]], "relaxed_in": "r²SCAN", "starting_structure": "a calculated one from the Alexandria database"}, "values": {"mean_charges_e": {"Y": 1.15, "Co": -2.9, "Ir": -3.13}, "charges_of_unlike_sites_e": {"Y1": 0.95, "Y2": 1.28, "Y3": 1.17}, "mean_basin_volumes_Å3": {"Y": 23.4, "Co": 38.6, "Ir": 42.8}}, "ground_state": {"method": "r²SCAN", "program": "our DFT code", "energy_above_hull_meV_per_atom": 90, "magnetic_order": "none"}, "run_times": {"this_property": ["Our DFT code, r²SCAN single point with Bader charges (11 atoms, 288 k-points): 21 s on 16 vCPUs (Intel Xeon)."]}}